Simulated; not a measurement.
{"material": "amorphous SiO₂/largely crystalline HfO₂ with an oxide layer of 50% Nd and 50% Sc", "family": "dipole layers between amorphous silica and largely crystalline hafnia", "design": {"dopant": "Sc", "codopant": "Nd", "share": 50}, "added_cations_1e14_per_cm2": {"Nd": 3.63, "Sc": 3.63}, "method": "Learned potentials made this structure. NEP89 quenched the two films, and PET-MAD relaxed them, and then, with every mass set to 25 u, melted the middle of the stack at 5000 K, held it at 3200 K for 4.5 ps, cooled it to 1400 K in 9 ps and then to 100 K, and relaxed it. r²SCAN in our DFT code at 500 eV (PAW, Γ point, dipole correction) then relaxed it for up to 12 steps, towards 0.12 eV/Å. Atoms tagged 0 stayed where the potentials put them, and those tagged 2 moved as one body. The undoped stacks' and crystalline oxides' values were calculated beforehand in our DFT code, with the same PAW files. A threshold shift is the vacuum step of a blank, which is the same stack with a layer of HfO₂, less this stack's. The learned potential is poor for open 4f shells, so it melted La in place of Nd, and only the DFT relaxation tells the two apart. There Nd is trivalent, with its 4f electrons held in the core, so their levels are left out of the gap.", "check_against_measurements": "This method missed its check: for six elements, differences between mean shifts were 0.32 V off, where 0.25 was allowed and predicting no change gives 0.44. That supports a large change's direction, and not its size. The other quantities are unchecked. No measured shift was compared for Nd. Measured with Sc alone, in other stacks: −0.05 V for a whole film of its oxide, with fixed charge taken out (Adachi et al., ECS Transactions 11(4), 157, 2007).", "limits": "There is no silicon channel, gate metal or fixed charge, and the layer was put at the interface by hand. The potentials have no explicit long-range electrostatics. PET-MAD's energies favour large dipoles more than r²SCAN's do, so it probably exaggerates differences between layers. The slab's free faces can set its gap. The melt's height is fixed by an assumed volume for each oxide, which the added thickness mostly repeats.", "note": "This is one small glass. Its step scatters from glass to glass by 0.6 to 1.2 V, depending on the layer, so only the mean of many is a prediction. A state's shares are as our DFT code divides it among the atoms, and another division would give other shares.", "caution": "Some of these results are doubtful; see the notes after them.", "zero_of_the_shifts": "The blank only adds HfO₂ to HfO₂, which should shift nothing, yet its vacuum step lies 0.26 ± 0.05 V from that of the stack with no layer, for an unknown cause. So the zero of these shifts is unsure by about that much, and those from the blank were mostly more negative than the measured ones.", "threshold_shift_of_all_cells_V": {"mean": -0.433, "standard_error": 0.063, "cells": 128, "mean_from_the_stack_with_no_layer": -0.168}, "r2SCAN": {"vacuum_step_hafnia_less_silica_eV": -0.283, "slab_gap_eV": 4.065, "highest_filled_state_shares": {"O": 0.95, "Si": 0.0, "Hf": 0.05, "Sc": 0.0, "Nd": 0.0}, "lowest_empty_state_shares": {"O": 0.6, "Si": 0.1, "Hf": 0.01, "Sc": 0.06, "Nd": 0.22}, "threshold_shift_V": -1.613, "largest_force_left_eV_per_angstrom": 0.058, "dopants": {"Nd": {"effective_coordination_number": 4.71, "oxygen_bond_angstrom": 2.339, "share_of_its_oxygens_on_Si": 0.33, "share_of_its_oxygens_on_Hf": 0.61}, "Sc": {"effective_coordination_number": 4.66, "oxygen_bond_angstrom": 2.046, "share_of_its_oxygens_on_Si": 0.24, "share_of_its_oxygens_on_Hf": 0.65}}, "Si_O_Si_bridges": 44, "oxygens_on_one_Si": 8, "O_O_bonds": 0}, "structure_from_the_learned_potentials": {"cell_angstrom": [10.5, 10.5, 29.0], "elements": "O O O O Si Si O Si Si Si Si O O Si O O O O Si O O O Si O O O Si Si O Si Si Si Si O O O O Si O O O Si O Si O O O O Si O O O O O O Si Si O Si O O O O O Si O O O O Si O O Hf O O O O O O O O O O O O O O Hf O Hf O Hf O O Hf O O O O O Hf Hf O Hf O O O O O Hf O Hf Hf Hf O Hf O Hf O Hf O O O O O O Hf Hf Hf O Hf O O O Hf Hf Hf O O O O Hf Hf O Sc O O O O O O Sc O Nd Sc O O O Sc Nd O Nd O Nd", "tags": "11100110101111110100100100100100010101110111101110000011010011101010010111211112112221122211221212112121222222211222121212121112221211212112111211111111111111111111", "positions_angstrom": [[1.696, 3.707, 11.005], [9.69, 7.798, 11.898], [1.271, 7.253, 13.579], [1.158, 9.436, 7.309], [10.282, 9.322, 8.116], [7.312, 4.634, 11.358], [4.146, 3.75, 15.265], [3.871, 9.848, 6.624], [1.994, 3.824, 12.612], [7.702, 5.45, 6.575], [3.934, 0.175, 9.514], [4.63, 6.54, 11.226], [1.142, 6.318, 10.918], [8.473, 8.547, 12.68], [5.155, 6.137, 13.904], [2.19, 6.078, 16.321], [6.388, 6.367, 6.376], [1.541, 8.945, 11.756], [8.786, 3.986, 8.968], [4.925, 8.612, 6.454], [10.243, 4.529, 9.431], [4.45, 1.598, 8.945], [5.206, 7.167, 7.137], [0.522, 0.706, 17.954], [5.641, 7.363, 8.702], [8.546, 9.056, 5.536], [4.686, 5.521, 12.524], [4.771, 2.083, 7.432], [7.656, 3.997, 5.841], [1.218, 4.931, 10.015], [1.164, 9.407, 5.698], [3.706, 4.853, 8.032], [9.131, 0.048, 5.939], [4.875, 4.936, 9.182], [3.899, 6.18, 7.096], [7.885, 3.564, 10.264], [9.299, 10.493, 7.568], [9.47, 3.794, 13.289], [5.528, 0.028, 12.923], [5.899, 4.344, 12.187], [9.624, 7.906, 7.655], [1.086, 10.133, 10.734], [3.206, 4.887, 12.689], [9.065, 0.847, 12.045], [5.185, 10.102, 10.398], [0.422, 7.996, 5.29], [2.539, 0.321, 10.399], [7.008, 5.986, 10.531], [5.541, 6.262, 9.889], [3.931, 3.467, 7.2], [6.352, 2.299, 7.3], [4.395, 0.877, 6.389], [0.125, 0.099, 5.232], [2.744, 9.601, 5.439], [9.03, 10.092, 13.11], [3.098, 2.543, 15.097], [9.46, 7.758, 6.019], [0.022, 0.728, 11.291], [7.792, 2.586, 6.646], [8.871, 6.288, 5.799], [8.508, 4.791, 12.432], [7.619, 0.777, 11.272], [7.199, 8.808, 11.68], [8.246, 1.367, 5.656], [6.353, 10.212, 11.581], [8.867, 2.793, 7.857], [1.843, 2.492, 16.131], [2.251, 5.004, 8.731], [7.91, 5.144, 8.181], [0.776, 7.464, 12.072], [3.472, 9.816, 8.212], [0.198, 9.371, 9.638], [1.904, 2.399, 18.285], [9.723, 6.337, 15.846], [1.379, 9.382, 23.765], [0.639, 7.534, 18.057], [1.115, 9.304, 16.135], [8.901, 3.813, 14.775], [5.547, 5.807, 19.819], [6.622, 5.884, 23.768], [5.608, 9.374, 19.916], [6.755, 5.997, 16.276], [1.694, 7.632, 21.948], [9.437, 9.387, 23.715], [9.433, 5.891, 23.723], [8.359, 7.627, 18.091], [8.381, 0.404, 18.208], [5.474, 0.634, 23.337], [4.224, 4.141, 21.755], [8.066, 5.887, 22.246], [5.656, 2.217, 19.671], [4.423, 7.659, 19.673], [4.224, 0.634, 21.75], [6.949, 4.136, 21.952], [7.035, 5.887, 18.44], [6.948, 0.635, 21.952], [0.339, 9.408, 19.714], [4.18, 5.894, 23.713], [8.288, 5.936, 20.151], [3.059, 5.993, 20.09], [5.478, 4.136, 23.34], [4.402, 0.552, 19.614], [6.948, 7.636, 21.954], [4.604, 3.981, 19.626], [1.697, 0.634, 21.948], [9.476, 0.635, 21.762], [9.436, 2.385, 23.717], [6.623, 9.386, 23.768], [1.694, 4.138, 21.942], [2.812, 9.383, 22.232], [4.181, 9.386, 23.705], [9.781, 0.698, 19.667], [1.716, 9.4, 18.162], [0.231, 0.634, 23.343], [9.475, 4.138, 21.763], [5.473, 7.635, 23.341], [3.226, 4.121, 18.207], [0.232, 4.134, 23.344], [9.07, 2.534, 17.12], [0.229, 7.632, 23.346], [3.127, 2.338, 20.064], [1.378, 5.88, 23.766], [8.335, 9.293, 20.136], [1.378, 2.387, 23.759], [6.767, 1.884, 16.016], [0.372, 5.861, 19.912], [7.132, 2.189, 18.113], [2.814, 5.885, 22.235], [8.064, 9.386, 22.244], [4.181, 2.386, 23.704], [9.767, 4.155, 19.654], [6.622, 2.385, 23.764], [8.707, 4.794, 18.03], [3.045, 0.603, 18.101], [8.066, 2.385, 22.243], [9.752, 7.595, 19.637], [2.813, 2.387, 22.23], [6.145, 4.022, 17.996], [8.354, 2.449, 19.948], [9.476, 7.632, 21.762], [5.804, 7.624, 18.066], [1.895, 5.893, 18.413], [7.084, 9.279, 18.485], [4.223, 7.634, 21.752], [9.853, 4.36, 16.492], [7.39, 9.437, 16.282], [3.179, 7.739, 18.067], [0.706, 4.189, 18.024], [5.787, 0.412, 17.906], [8.078, 7.778, 13.988], [4.492, 9.013, 15.238], [0.882, 7.339, 15.595], [3.051, 9.367, 20.071], [9.546, 0.632, 16.13], [5.709, 0.154, 15.886], [2.47, 2.527, 13.492], [0.44, 2.413, 19.806], [0.529, 4.247, 13.233], [8.059, 7.461, 15.89], [6.373, 4.017, 15.057], [3.934, 1.127, 15.101], [3.41, 9.961, 13.624], [9.215, 2.252, 12.814], [4.392, 6.876, 16.037]]}, "structure_after_r2SCAN": {"cell_angstrom": [10.5, 10.5, 29.0], "elements": "O O O O Si Si O Si Si Si Si O O Si O O O O Si O O O Si O O O Si Si O Si Si Si Si O O O O Si O O O Si O Si O O O O Si O O O O O O Si Si O Si O O O O O Si O O O O Si O O Hf O O O O O O O O O O O O O O Hf O Hf O Hf O O Hf O O O O O Hf Hf O Hf O O O O O Hf O Hf Hf Hf O Hf O Hf O Hf O O O O O O Hf Hf Hf O Hf O O O Hf Hf Hf O O O O Hf Hf O Sc O O O O O O Sc O Nd Sc O O O Sc Nd O Nd O Nd", "tags": "11100110101111110100100100100100010101110111101110000011010011101010010111211112112221122211221212112121222222211222121212121112221211212112111211111111111111111111", "positions_angstrom": [[1.572, 3.613, 10.946], [9.77, 7.785, 11.848], [1.402, 7.205, 13.5], [1.158, 9.436, 7.309], [10.282, 9.322, 8.116], [7.312, 4.584, 11.301], [4.076, 3.405, 15.072], [3.871, 9.848, 6.624], [1.926, 3.665, 12.546], [7.702, 5.45, 6.575], [3.929, 0.179, 9.516], [4.621, 6.452, 11.235], [1.184, 6.274, 10.884], [8.482, 8.445, 12.592], [5.103, 5.888, 13.882], [2.211, 5.823, 16.165], [6.388, 6.367, 6.376], [1.625, 8.89, 11.69], [8.786, 3.986, 8.968], [4.925, 8.612, 6.454], [10.228, 4.558, 9.39], [4.45, 1.598, 8.945], [5.206, 7.167, 7.137], [0.491, 0.441, 17.811], [5.641, 7.363, 8.702], [8.546, 9.056, 5.536], [4.665, 5.336, 12.475], [4.771, 2.083, 7.432], [7.656, 3.997, 5.841], [1.204, 4.893, 9.992], [1.164, 9.407, 5.698], [3.706, 4.853, 8.032], [9.131, 0.048, 5.939], [4.891, 4.925, 9.155], [3.899, 6.18, 7.096], [7.846, 3.506, 10.199], [9.299, 10.493, 7.568], [9.412, 3.741, 13.219], [5.588, -0.224, 12.966], [5.912, 4.222, 12.098], [9.624, 7.906, 7.655], [1.102, 10.106, 10.728], [3.191, 4.674, 12.557], [9.043, 0.766, 12.064], [5.152, 10.083, 10.422], [0.422, 7.996, 5.29], [2.524, 0.33, 10.372], [7.007, 5.958, 10.51], [5.54, 6.245, 9.887], [3.931, 3.467, 7.2], [6.352, 2.299, 7.3], [4.395, 0.877, 6.389], [0.125, 0.099, 5.232], [2.744, 9.601, 5.439], [8.985, 9.996, 13.124], [3.007, 2.229, 14.91], [9.46, 7.758, 6.019], [0.015, 0.631, 11.343], [7.792, 2.586, 6.646], [8.871, 6.288, 5.799], [8.597, 4.761, 12.255], [7.594, 0.714, 11.293], [7.259, 8.729, 11.536], [8.246, 1.367, 5.656], [6.366, 10.108, 11.57], [8.867, 2.793, 7.857], [1.771, 2.21, 15.965], [2.251, 5.004, 8.731], [7.91, 5.144, 8.181], [0.842, 7.417, 12.023], [3.472, 9.816, 8.212], [0.208, 9.358, 9.63], [1.863, 2.118, 18.101], [9.729, 6.08, 15.686], [1.344, 9.101, 23.573], [0.616, 7.262, 17.87], [0.924, 9.09, 15.994], [8.678, 3.8, 14.621], [5.511, 5.506, 19.614], [6.587, 5.603, 23.576], [5.571, 9.105, 19.74], [6.702, 5.77, 16.129], [1.659, 7.35, 21.756], [9.402, 9.106, 23.523], [9.398, 5.61, 23.53], [8.329, 7.342, 17.894], [8.348, 0.124, 18.035], [5.439, 0.353, 23.144], [4.189, 3.86, 21.563], [8.031, 5.606, 22.054], [5.638, 1.937, 19.451], [4.382, 7.389, 19.493], [4.189, 0.353, 21.558], [6.915, 3.855, 21.76], [7.011, 5.599, 18.264], [6.914, 0.354, 21.76], [0.297, 9.13, 19.545], [4.145, 5.613, 23.521], [8.258, 5.664, 19.956], [3.026, 5.73, 19.896], [5.443, 3.854, 23.148], [4.378, 0.279, 19.414], [6.913, 7.355, 21.762], [4.574, 3.686, 19.434], [1.662, 0.353, 21.756], [9.441, 0.354, 21.57], [9.401, 2.104, 23.525], [6.588, 9.105, 23.576], [1.66, 3.857, 21.75], [2.777, 9.102, 22.04], [4.146, 9.106, 23.513], [9.745, 0.444, 19.491], [1.676, 9.146, 18.031], [0.196, 0.352, 23.151], [9.44, 3.857, 21.571], [5.439, 7.354, 23.148], [3.196, 3.844, 18.026], [0.197, 3.853, 23.152], [9.039, 2.234, 16.83], [0.194, 7.352, 23.154], [3.106, 2.056, 19.867], [1.343, 5.599, 23.574], [8.292, 8.999, 19.94], [1.344, 2.106, 23.567], [6.684, 1.609, 15.822], [0.339, 5.589, 19.724], [7.114, 1.888, 17.888], [2.78, 5.604, 22.043], [8.029, 9.105, 22.052], [4.146, 2.105, 23.512], [9.739, 3.881, 19.475], [6.588, 2.104, 23.572], [8.66, 4.474, 17.846], [3.013, 0.325, 17.909], [8.031, 2.104, 22.05], [9.718, 7.317, 19.45], [2.778, 2.106, 22.038], [6.114, 3.734, 17.732], [8.331, 2.171, 19.733], [9.442, 7.351, 21.57], [5.769, 7.349, 17.908], [1.863, 5.603, 18.235], [7.043, 9.001, 18.307], [4.188, 7.353, 21.56], [9.812, 4.042, 16.313], [7.419, 9.175, 16.093], [3.144, 7.499, 17.89], [0.67, 3.911, 17.843], [5.76, 0.112, 17.697], [8.046, 7.584, 13.817], [4.456, 8.699, 15.146], [0.873, 7.092, 15.521], [3.008, 9.099, 19.878], [9.514, 0.201, 15.989], [5.7, -0.134, 15.648], [2.35, 2.303, 13.327], [0.414, 2.151, 19.64], [0.499, 4.131, 13.25], [8.053, 7.168, 15.718], [6.273, 3.761, 15.075], [3.789, 0.786, 14.894], [3.419, 9.591, 13.482], [9.194, 2.185, 12.778], [4.396, 6.641, 15.973]]}, "notes_on_the_results": {"known_limit": "Where our DFT code holds a lanthanide's 4f shell in the core, it uses pslibrary's PAW files with an added f projector. That projector was set by agreement with VASP, so a repeat in VASP isn't wholly independent. "}, "run_times": ["melt and quench of 2 cells with the learned potential PET-MAD, 64 runs (164 atoms): 2,202 to 6,378 s each on 4 vCPUs (AMD EPYC, Intel Xeon).", "r²SCAN relaxation in our DFT code, 128 runs (164 atoms): 132 to 704 s each on 16 vCPUs (AMD EPYC, Intel Xeon).", "HSE06 single point in our DFT code, 4 runs (164 atoms): 435 to 778 s each on 16 vCPUs (AMD EPYC)."]}